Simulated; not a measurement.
{"formula": "Sr2TlN", "space_group": "Cmcm", "property": "relaxed structure and formation energy", "method": {"name": "r²SCAN+rVV10", "program": "our DFT code"}, "notes": ["A learned potential took the relaxation's first steps, and DFT finished it. No distortion of lower symmetry was looked for, except any that an order of spins or orbitals brings, so the crystal may be unstable against one.", "The values with spin–orbit coupling rest on a further run, with no atom moved. All the others leave it out. In our tests on six compounds, our DFT code and VASP differed by 0.01 eV per atom on average in the coupling's effect on the formation energy.", "The hull is built from a list of measured and predicted phases of these elements, in the same method. Most of those were relaxed by a learned potential and then loosely by DFT, which in a few left the potential's cell as it was.", "Without spin–orbit coupling, which lowers free atoms of Tl, Pb, Bi and Po, the cohesive energy is too high.", "The states at the Fermi level are averaged over about 0.1 eV.", "A label such as Sr1 counts that element's sites, in the structure's order.", "The formation energy is relative to fcc Sr (ferromagnetic in r²SCAN+rVV10, unlike the real metal; the moments lower that metal by about 8 meV per Sr atom), hcp Tl and N₂ molecules.", "Our list of phases has no other structure of this formula, so none was compared."], "structure": {"cell": {"a": 3.689, "b": 20.952, "c": 5.314}, "sites": [["Sr", "4c", 0, 0.1155, 0.25], ["Sr", "4c", 0, 0.283, 0.25], ["Tl", "4c", 0, 0.4604, 0.25], ["N", "4c", 0, 0.6977, 0.25]], "relaxed_in": "r²SCAN+rVV10", "before_relaxation": {"source": "a calculated one from the Alexandria database", "space_group": "Cmcm", "cell": {"a": 3.73, "b": 21.427, "c": 5.417}, "sites": [["Sr", "4c", 0, 0.1178, 0.25], ["Sr", "4c", 0, 0.2823, 0.25], ["Tl", "4c", 0, 0.4601, 0.25], ["N", "4c", 0, 0.6987, 0.25]]}}, "values": {"formation_energy_eV_per_atom": -0.66, "energy_above_hull_meV_per_atom": 0, "cohesive_energy_eV_per_atom": 3.42, "band_gap_eV": 0.0, "states_at_fermi_level_per_eV_per_atom": 0.4, "unenhanced_sommerfeld_coefficient_mJ_per_K2_per_mol_of_atoms": 0.94, "density_g_per_cm3": 6.36, "volume_Å3_per_atom": 25.67, "magnetic_order": "none", "formation_energy_with_spin_orbit_eV_per_atom": -0.69, "band_gap_with_spin_orbit_eV": 0.0, "states_at_fermi_level_with_spin_orbit_per_eV_per_atom": 0.29, "dimensions_of_bonding": 3, "is_polar": false, "nearest_neighbours_Å": {"Sr–N": 2.52, "Tl–Tl": 3.13}, "neighbours": {"Sr1": "2 N at 2.52 Å (94° apart), 3 Sr (1 at 3.51 and 2 at 3.69 Å) and 6 Tl (4 at 3.60 and 2 at 3.74 Å)", "Sr2": "4 N (2 at 2.57 and 2 at 2.69 Å), 7 Sr (1 at 3.51, 4 at 3.52 and 2 at 3.69 Å) and 1 Tl at 3.72 Å", "Tl": "4 Tl (2 at 3.13 and 2 at 3.69 Å, the nearest two 116° apart) and 7 Sr (4 at 3.60, 1 at 3.72 and 2 at 3.74 Å)", "N": "6 Sr (2 at 2.52, 2 at 2.57 and 2 at 2.69 Å) [NSr₆ octahedron, angles 84 to 96°]"}, "lowest_mixture_of_other_formulas": [{"formula": "Sr4Tl2N", "space_group": "I4_1/amd", "share_of_atoms": 0.7, "formation_energy_eV_per_atom": -0.632, "structure_is_by_analogy": true}, {"formula": "SrN2", "space_group": "I4/mmm", "share_of_atoms": 0.225, "formation_energy_eV_per_atom": -0.73, "structure_is_from": "the Materials Project"}, {"formula": "SrTl2", "space_group": "P6_3/mmc", "share_of_atoms": 0.075, "formation_energy_eV_per_atom": -0.458, "structure_is_from": "the Materials Project"}], "energy_above_that_mixture_meV_per_atom": -20}, "notes_on_the_results": {"notes": ["Through its 2 N, Sr1 shares an edge with 1 Sr, and corners with 8 Sr (Sr–N–Sr 94 to 179°). Through its 4 N, Sr2 shares edges with 5 Sr, and corners with 10 Sr (Sr–N–Sr 92 to 179°). That count leaves out Tl.", "The relaxed crystal is itself among the listed phases, one from OQMD.", "No lower state came from starting with parallel or opposed spins. The first, coarse run had moments, which died in the relaxation."], "on_the_method": {"known_error": "On compounds with a large volume per atom in our tests, it missed measured formation enthalpies by 0.06 eV per atom and volumes by 1.7% on average. Its competing phases and elements may have used any of our builds. Put on one zero, their energies agreed within 0.13 meV per atom in nine of ten, but about one magnetic run in fifty ended in another state."}}, "run_times": {"relaxation_and_ground_state": ["The learned potential PET-MAD, first guess at the structure, which DFT may not use (8 atoms): 16 s on 4 vCPUs (Intel Xeon).", "Our DFT code, r²SCAN+rVV10 single point, 6 runs (8 atoms): from 9 s (240 k-points, light settings) to 33 s (160 k-points, spin-polarised, light settings) on 4 vCPUs (Intel Xeon), summing to 96 s.", "Our DFT code, r²SCAN+rVV10 single point, 5 runs: from 9 s (8 atoms, 450 k-points) to 24 s (16 atoms, 120 k-points, spin-polarised, light settings) on 16 vCPUs (Intel Xeon), summing to 68 s.", "Our DFT code, r²SCAN+rVV10 relaxation, 3 runs (8 atoms): from 15 s (450 k-points, 4 steps) to 34 s (200 k-points, spin-polarised, 6 steps) on 16 vCPUs (Intel Xeon), summing to 72 s.", "Our DFT code, r²SCAN+rVV10 single point with band energies (8 atoms, 288 k-points, bands at 220 k-points): 11 s on 16 vCPUs (Intel Xeon).", "Our DFT code, r²SCAN+rVV10 single point with density of states (8 atoms, 120 k-points, 960-point k-mesh for the density of states): 10 s on 16 vCPUs (Intel Xeon).", "Our DFT code, r²SCAN+rVV10+SOC single point with density of states (8 atoms, 120 k-points, 960-point k-mesh for the density of states): 35 s on 16 vCPUs (Intel Xeon).", "Together these used 60 vCPU-minutes."]}}